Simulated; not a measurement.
{"reaction": "AlH2(CF3) → AlH2 + CF3", "what": "Loss of CF3 from dihydrido(trifluoromethyl)aluminium as a radical, in the gas", "ligands": {"CF3": "trifluoromethyl"}, "about": "Each species is calculated as one uncharged molecule in vacuum, in its lowest form found, whatever its form in a real solid, liquid or vapour. Molecules are chosen to fill series, and some have never been made.", "series": ["Loss of CF3 from MH2(CF3) as a radical, in the gas", "Loss of X from AlH2X as a radical, in the gas", "Loss of CF3 from Al(CF3)Z2 as a radical, in the gas"], "method": {"program": "The DFT code, in Gaussian basis sets, with all electrons and scalar relativity (X2C).", "structures": "Shapes, conformers and spins were searched with the learned potential OrbMol-v2. The lowest few of each spin were then relaxed in PBE0-D3(BJ), which also gave the harmonic vibrations. That used x2c-TZVPPall on C and H, and the energies' basis on other atoms.", "energies": "Single points on those structures, each with a search for lower electronic states, in x2c-TZVPPall (quadruple zeta from K on) with added diffuse functions, and with no counterpoise correction. Open shells are unrestricted, and so is a singlet where that lowers it. Each species has the spin that is lowest in ωB97M-V, which is the main method. ωB97M(2) is a double hybrid.", "CCSD(T)": "On restricted Hartree–Fock orbitals, in x2c-TZVPPall, plus MP2's change on going to x2c-QZVPPall with added diffuse functions. Hf to Hg instead have cc-pwCVTZ-PP and cc-pwCVQZ-PP, with core potentials. The valence is correlated, with any shells just under it, and the rest is frozen. It isn't extrapolated to a complete basis.", "thermal_terms": "An ideal gas at 1 bar, of rigid rotors with PBE0-D3(BJ)'s unscaled harmonic vibrations. The entropy of modes under about 100 cm⁻¹ is damped by Grimme's formula. Only one conformer counts, so entropies and free energies of floppy molecules are rough. All the methods share these terms, and the spin–orbit shift.", "charges_and_bond_orders": "Intrinsic charges and spin populations come from the DFT code's own form of intrinsic atomic orbitals, and bond orders are Wiberg–Mayer indices in similar orbitals.", "spin_orbit_coupling": "Only degenerate radicals' first-order lowering is counted, from their PBE0 orbitals, or for a free atom from the DFT code's built-in PBE atom."}, "check_against_measurements": "This reaction counts as unchecked, as the check had too few cases like it. On 36 measured main-group bond enthalpies (nearly all to H, halogens or alkyls, and none of them to Ga or In), ωB97M-V is off by a mean of 10 kJ/mol (3.1%), and passes the marks that were set beforehand.", "check_of_the_search": "Of 139 random reactions that were searched again, with 2.5 times the effort and other random starts, 0 of 263 species and 2 of 32 saddles came out over 4 kJ/mol lower. The largest fall in a barrier was 41 kJ/mol (13%). The reaction enthalpies moved by a mean of 0.1 kJ/mol (0.04%). That leaves out 1 whose repeat hadn't ended.", "products_less_reactants": {"enthalpy_at_298_K_kJ_per_mol": {"ωB97M-V": 344.0, "PBE0-D3(BJ)": 307.9, "r²SCAN-D4": 301.6, "ωB97M(2)": 336.5, "CCSD(T)": 331.6}, "agreement": "The 5 values agree on its sign. They span 42 kJ/mol, or 12% of ωB97M-V's.", "its_parts_kJ_per_mol": {"ωB97M-V electronic energy": 352.1, "spin–orbit shift": 0.0, "PBE0-D3(BJ) zero-point energy": -10.3, "heating to 298 K": 2.2}, "PBE0-D3(BJ)_entropy_at_298_K_J_per_mol_K": 148, "ωB97M-V_Gibbs_energy_at_1_bar_kJ_per_mol": {"298 K": 300, "500 K": 269, "700 K": 239}, "D3(BJ)_dispersion's_part_of_PBE0's_value_kJ_per_mol": 3.6}, "the_broken_bond_in_PBE0-D3(BJ)": {"ligand": "CF3", "distances_Å": {"Al–C": 2.03}, "bond_order": 0.74, "relaxed_force_constant_N_per_m": 197, "ligand's_intrinsic_charge_e": -0.38, "ligand's_Bader_charge_e": -0.81, "electronic_energy_to_part_the_unrelaxed_fragments_kJ_per_mol": 346, "their_relaxation_afterwards_kJ_per_mol": {"the rest": -3, "the ligand": -28}}, "ceilings_on_the_rate": {"method": "A rough ceiling, as no path was searched: the equilibrium constant, times the rate at which the two products would rejoin if every collision of hard spheres 5 Å across did so, and at most kT/h. A barrier to rejoining, a change of spin or the need to line up makes the real rate lower, perhaps by powers of ten. It's the forward rate alone, in the high-pressure limit, so a small molecule at a reactor's pressure can be far slower, and a surface far faster. The rates aren't checked against measurements, and an error of 10 kJ/mol changes one 8-fold at 300 °C. The methods share their entropies, whose error can be tenfold too, and isn't in the spread.", "200 °C": {"log10_of_the_rate_per_s": {"ωB97M-V": -20.2, "PBE0-D3(BJ)": -16.2, "r²SCAN-D4": -15.5, "ωB97M(2)": -19.4, "CCSD(T)": -18.9}, "spread_across_methods_in_powers_of_ten": 4.7, "in_ωB97M-V": {"set_by": "the products' parting", "ΔH_kJ_per_mol": 342, "log10_of_the_prefactor_of_exp(−ΔH/RT)_per_s": 17.5}}, "300 °C": {"log10_of_the_rate_per_s": {"ωB97M-V": -13.6, "PBE0-D3(BJ)": -10.4, "r²SCAN-D4": -9.8, "ωB97M(2)": -13.0, "CCSD(T)": -12.5}, "spread_across_methods_in_powers_of_ten": 3.9, "in_ωB97M-V": {"set_by": "the products' parting", "ΔH_kJ_per_mol": 341, "log10_of_the_prefactor_of_exp(−ΔH/RT)_per_s": 17.4}}, "400 °C": {"log10_of_the_rate_per_s": {"ωB97M-V": -9.0, "PBE0-D3(BJ)": -6.2, "r²SCAN-D4": -5.7, "ωB97M(2)": -8.4, "CCSD(T)": -8.1}, "spread_across_methods_in_powers_of_ten": 3.3, "in_ωB97M-V": {"set_by": "the products' parting", "ΔH_kJ_per_mol": 339, "log10_of_the_prefactor_of_exp(−ΔH/RT)_per_s": 17.3}}}, "species": [{"species": "AlH2(CF3)", "name": "dihydrido(trifluoromethyl)aluminium", "formula": "CH2AlF3", "spin": "singlet", "starts_relaxed": {"by the learned potential": 24, "by DFT, until clearly higher": 4}, "in_PBE0-D3(BJ)": {"bonds_to_the_centre": [{"ligand": "H", "count": 2, "distances_Å": {"Al–H": 1.575}, "bond_order": 0.93, "relaxed_force_constant_N_per_m": 221, "ligand's_intrinsic_charge_e": -0.22}, {"ligand": "CF3", "count": 1, "distances_Å": {"Al–C": 2.03}, "bond_order": 0.74, "relaxed_force_constant_N_per_m": 197, "ligand's_intrinsic_charge_e": -0.38}], "angles_degrees": {"C–Al–H": [117], "H–Al–H": [126]}, "centre's_charge_e": {"intrinsic": 0.82, "Bader": 2.25}, "dipole_moment_D": 2.35, "highest_filled_level_eV": -8.79, "orbital_gap_eV": 6.57, "zero_point_energy_kJ_per_mol": 69.1, "entropy_at_298_K_J_per_mol_K": 330, "strongest_harmonic_infrared_bands_[cm⁻¹,km/mol]": [[598, 204], [756, 269], [1055, 220], [1092, 199], [1975, 199]], "atoms_Å": "Al 0.000 0.000 0.000; H 0.581 1.082 -0.986; H -0.613 -1.389 -0.419; F -0.891 -0.164 2.715; C 0.091 0.410 1.986; F 1.262 -0.060 2.499; F 0.058 1.727 2.283"}}, {"species": "AlH2", "name": "aluminium dihydride", "formula": "H2Al", "spin": "doublet", "⟨S²⟩_in_ωB97M-V": 0.751, "starts_relaxed": {"by the learned potential": 8, "by DFT, until clearly higher": 3}, "in_PBE0-D3(BJ)": {"bonds_to_the_centre": [{"ligand": "H", "count": 2, "distances_Å": {"Al–H": 1.601}, "bond_order": 0.94, "relaxed_force_constant_N_per_m": 193, "ligand's_intrinsic_charge_e": -0.22}], "angles_degrees": {"H–Al–H": [118]}, "centre's_charge_e": {"intrinsic": 0.43, "Bader": 1.45}, "centre's_intrinsic_spin_population": 0.88, "dipole_moment_D": 0.42, "highest_filled_level_eV": -5.61, "orbital_gap_eV": 3.4, "zero_point_energy_kJ_per_mol": 26.5, "entropy_at_298_K_J_per_mol_K": 214, "strongest_harmonic_infrared_bands_[cm⁻¹,km/mol]": [[760, 200], [1815, 93], [1857, 324]], "atoms_Å": "Al 0.000 0.000 0.000; H -0.313 0.909 1.281; H 1.532 -0.259 -0.386"}}, {"species": "CF3", "name": "trifluoromethyl radical", "formula": "CF3", "smiles": "F[C](F)F", "spin": "doublet", "⟨S²⟩_in_ωB97M-V": 0.752}], "run_times": ["search over shapes, conformers and spins, with the learned potential OrbMol-v2, 3 runs (3 to 7 atoms): 13 to 23 s each on 4 vCPUs (AMD EPYC).", "PBE0-D3(BJ) relaxations and vibrations, in the DFT code, 3 runs (3 to 7 atoms): 16 to 152 s each on 4 vCPUs (AMD EPYC).", "single points in four functionals, with PBE0's charges and bond orders, in the DFT code, 3 runs (3 to 7 atoms): 10 to 50 s each on 4 vCPUs (AMD EPYC).", "CCSD(T) in a triple-zeta basis, and MP2 in a quadruple-zeta one, in the DFT code (7 atoms): 23 s on 8 vCPUs (AMD EPYC).", "CCSD(T) in a triple-zeta basis, and MP2 in a quadruple-zeta one, in the DFT code, 2 runs (3 to 4 atoms): 10 to 17 s each on 4 vCPUs (AMD EPYC).", "PBE0-D3(BJ) single points of the two unrelaxed fragments, in the DFT code (3 atoms): 7 s on 4 vCPUs (AMD EPYC)."]}